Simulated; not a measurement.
{"formula": "CaAg6Sn6", "space_group": "Immm", "property": "Bader charges", "method": {"name": "r²SCAN, with Bader's analysis of the density", "program": "our DFT code", "known_error": "In our tests on over 100 crystals, our DFT code's and VASP's mean charges of an element differed by 0.01 e in the median, and by about 0.3 e at most, in perchlorates, where our DFT code's match a calculation with all the electrons."}, "notes": ["Sites are numbered by element in the order of the structure's list, and are given only where an element's atoms differ by 0.05 e or more.", "A Bader charge is not an oxidation state: in a salt it's usually smaller, and in an alloy it also counts how the atoms share the space.", "Our own script averages the atoms' charges, and gives any maximum of the density on a bond between two like atoms of a non-metal or metalloid to those atoms.", "Electrons between the atoms, as in an electride, count as an atom's unless the density has a maximum there.", "The values leave out spin–orbit coupling.", "The remaining notes are on the crystal's structure and ground state.", "r²SCAN puts grey tin, the reference for Sn, about 0.1 eV per atom too far below white tin, the metal (against the real difference in Mehl et al., arXiv:2010.07168). So a metal's formation energy can be about 0.1 eV too high for each Sn atom, as our fit to measured intermetallics also finds, with a wide scatter. That changes its energy above the hull only where elemental Sn is a competing phase."], "values": {"mean_charges_e": {"Ca": 1.38, "Ag": -0.2, "Sn": -0.03}, "charges_of_unlike_sites_e": {"Sn1": -0.05, "Sn2": 0.11, "Sn3": -0.14}, "mean_basin_volumes_Å3": {"Ca": 15.5, "Ag": 19.7, "Sn": 25.9}}, "structure": {"cell": {"a": 5.893, "b": 9.605, "c": 10.219}, "sites": [["Ca", "2a", 0, 0, 0], ["Ag", "4h", 0, 0.2475, 0.5], ["Ag", "8k", 0.25, 0.25, 0.25], ["Sn", "4g", 0, 0.3469, 0], ["Sn", "4i", 0, 0, 0.3328], ["Sn", "4j", 0.5, 0, 0.1627]], "relaxed_in": "r²SCAN", "starting_structure": "a calculated one from the Alexandria database"}, "ground_state": {"method": "r²SCAN", "program": "our DFT code", "energy_above_hull_meV_per_atom": 76, "magnetic_order": "none"}, "run_times": {"this_property": ["Our DFT code, r²SCAN single point with Bader charges (13 atoms, 320 k-points): 17 s on 16 vCPUs (AMD EPYC)."]}}